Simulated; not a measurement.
{"formula": "RbCu2VS4", "space_group": "Ama2", "property": "point defect", "of": {"defect": "Ba on Rb's site"}, "method": {"name": "HSE06 supercell at one k-point, with the atoms held where r²SCAN left them after a search in PBEsol, and corrected for its size", "program": "VASP 6.6.1, with our DFT code for the band gap and the permittivities, and pydefect 0.10.1 for the correction"}, "notes": ["Charges from +1 to −1 were calculated, in a supercell of 64 atoms whose images lie 12.1 Å apart. There, at one mean-value k-point, away from Γ, VASP relaxed ten defect structures with PBEsol, and then, with r²SCAN, the best at each charge that the defect held. A relaxation stops, often at its first step in the second functional, once it is predicted to gain under 4 meV more in the first or 8 meV in the second, and that gain is counted. One that runs out of steps may have up to 50 meV left. The size correction (after Kumagai and Oba) uses a static permittivity of 7.5 to 8.7 by axis.", "Only the nearest neighbours are listed, so longer bonds may be left out.", "The remaining notes are on the crystal's structure and ground state.", "r²SCAN puts Cu's and Ag's filled d levels too high, so such a compound's gap is typically 0.6 to 1.1 eV too narrow, and can close."], "caution": "Some of these results are doubtful; see the notes after them.", "structure": {"cell": {"a": 7.404, "b": 18.397, "c": 5.391}, "sites": [["Rb", "4b", 0.25, 0.1826, 0], ["Cu", "4a", 0, 0, 0.2629], ["Cu", "4b", 0.25, 0.396, 0.2464], ["V", "4b", 0.25, 0.3934, 0.7468], ["S", "4b", 0.25, 0.2991, 0.5096], ["S", "4b", 0.25, 0.4927, 0.5137], ["S", "8c", 0.0095, 0.3942, 0.9814]], "relaxed_in": "r²SCAN", "starting_structure": "a measured one from the Crystallography Open Database"}, "values": {"host_band_gap_eV": 2.15, "stable_charges": [1, 0], "further_charges_may_be_stable": true, "transition_levels": [{"charges": "+1/0", "above_valence_band_eV": 1.18, "below_conduction_band_eV": 0.97}]}, "ground_state": {"method": "r²SCAN", "program": "our DFT code", "energy_above_hull_meV_per_atom": 0, "magnetic_order": "none"}, "notes_on_the_results": {"notes": ["VASP then ran HSE06 on three of the defect's structures and on the perfect cell, with the atoms held. Those are the states that were stable in r²SCAN or might become so, and the hybrid hasn't tested any other charge. The valence-band top is the perfect cell's highest level, moved by r²SCAN's step from its k-point to the true top, and the gap of 2.1 eV is HSE06's by our DFT code.", "As the Fermi level rises through the gap, the defect's charge goes from +1 to 0. (+1/0) lies 1.18 eV above the valence-band top and 0.97 eV below the conduction-band bottom. No negative state was found to be stable in the gap.", "Counting from the valence-band top, the study from r²SCAN's energies, in the same gap, has (+1/0) at 1.51 eV.", "At a charge of +1, it has 9 S at 3.36 to 3.72 Å, 3 Cu at 4.03 to 4.15 Å and 3 V at 4.05 to 4.22 Å, where Rb had 9 S at 3.40 to 3.72 Å, 3 Cu at 4.09 to 4.14 Å and 3 V at 4.11 to 4.17 Å. At a charge of 0, with one unpaired electron and 87% of the atoms' spin on one V, it has 9 S at 3.28 to 3.80 Å, 3 Cu at 3.90 to 4.15 Å and 2 V at 3.92 to 4.25 Å, where Rb had 9 S at 3.40 to 3.72 Å, 3 Cu at 4.09 to 4.14 Å and 1 V at 4.11 Å.", "At a charge of −1 the extra electrons spread widely from each of the search's usual starting structures that settled in PBEsol, whose conduction band lies too low. So four distorted starting structures were relaxed again at a k-point where that band lies 0.07 eV higher. None gave a settled structure with those electrons localised in the gap. A DX centre isn't ruled out."], "on_the_method": {"known_error": "Twenty donors' levels were 0.13 eV from measured ones on average, but the eight deeper than 0.1 eV were 0.3 off and the worst 1.2."}}, "run_times": {"this_property": ["Our DFT code, r²SCAN single point (16 atoms, 36 k-points): 36 s on 4 vCPUs (Intel Xeon Platinum 8259CL).", "Our DFT code, HSE06 single point with band energies (16 atoms, 48 k-points, bands at 1 k-point): 4.1 min on 16 vCPUs (AMD EPYC).", "Our DFT code, r²SCAN single point with band energies (16 atoms, 48 k-points, bands at 4 k-points): 18 s on 4 vCPUs (AMD EPYC).", "Our DFT code, r²SCAN DFPT Γ-point phonons, permittivity and Born charges with their ground state (16 atoms, 72 k-points, further k-points of its own for the field's response): 4.0 min on 4 vCPUs (AMD EPYC 9R45).", "pydefect, finite-size charge corrections, 15 runs: 2 to 5 s each on 4 vCPUs (AMD EPYC), summing to 42 s.", "Its runs, timed or not, include those on the perfect crystal, and the semilocal search for the defect's structures."]}}